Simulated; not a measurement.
{"formula": "Sc6Sn2C", "space_group": "Fm-3m", "property": "magnetic ground state among collinear orders", "method": {"name": "r²SCAN", "program": "dft", "known_error": "On metals with no moment on V to Ni or in an f shell in our tests, it told rightly whether a magnet has a net moment or is an antiferromagnet in 4 of 7, gave moments to 7 of 18 that have no magnetic order, and made weak magnets' moments several times too large. Its competing phases and elements may have used any of our builds. Put on one zero, their energies agreed within 0.13 meV per atom in nine of ten, but about one magnetic run in fifty ended in another state."}, "notes": ["The moments are spins alone, and a site's is that within a sphere whose radius is about 0.4 of its atom's shortest bond.", "The values with spin–orbit coupling rest on a further run, with no atom moved and the spins started along c. All the others leave it out.", "The polarisation is averaged over about 0.1 eV."], "caution": "Some of these results are doubtful; see the notes after them.", "values": {"magnetic_order": "ferromagnetic", "kind_of_order_is_decided_in_this_method": true, "net_moment_μB_per_formula_unit": 2.82, "magnetisation_T": 0.18, "site_moments_μB": {"Sc": 0.21, "Sn": -0.05, "C": -0.09}, "spin_polarisation_at_fermi_level_percent": 36, "with_spin_orbit": {"sizes_of_spin_moments_μB": {"Sc": 0.21}, "net_spin_moment_μB_per_formula_unit": 2.84}, "without_it_on_the_same_k_points": {"sizes_of_spin_moments_μB": {"Sc": 0.21}, "net_spin_moment_μB_per_formula_unit": 2.84}, "list_of_orders": [{"order": "parallel spins", "energy_meV_per_magnetic_atom": 0}, {"order": "no moments", "energy_meV_per_magnetic_atom": 8.1}]}, "structure": {"cell": {"a": 9.057}, "sites": [["Sc", "24e", 0.2469, 0, 0], ["Sn", "8c", 0.25, 0.25, 0.25], ["C", "4a", 0, 0, 0]], "relaxed_in": "r²SCAN", "starting_structure": "a calculated one from the Alexandria database"}, "ground_state": {"method": "r²SCAN", "program": "dft", "energy_above_hull_meV_per_atom": 39}, "notes_on_the_results": {"notes": ["By their coarse meshes of k-points, the list's energies can be several meV off.", "DFT often gives a metal weak moments that the real one lacks, so this one's may not be real.", "This is the lowest state found from 12 collinear starts. The list's distances and energies, per Sc, are from rougher runs with fewer k-points, on the structure relaxed from parallel spins. With the two compared states relaxed and with the full k-points, the best other state lies 4.7 meV per Sc higher."]}}